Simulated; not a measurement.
{"formula": "La3AlO6", "space_group": "Cmc2_1", "property": "point defect", "of": {"defect": "Mg on Al's site"}, "method": {"name": "r²SCAN supercell at one k-point, searched from several starting structures in PBEsol, corrected for its size, and set against HSE06's band edges", "program": "VASP 6.6.1, with our DFT code for the band edges and the permittivity, and pydefect 0.10.1 for the correction", "known_error": "Twenty-four acceptors' levels were 0.26 eV from measured ones on average, and mostly too deep; formation energies were 0.5 eV off for Schottky and Frenkel pairs, nearly all in halides, and a like calculation of neutral oxygen vacancies was 0.8 eV off."}, "notes": ["Charges from +1 to −1 were calculated, in a supercell of 80 atoms whose images lie 10.9 Å apart. There, at one mean-value k-point, away from Γ, VASP relaxed ten defect structures with PBEsol, and then, with r²SCAN, the best at each charge that the defect held. A relaxation stops, often at its first step in the second functional, once it is predicted to gain under 4 meV more in the first or 8 meV in the second, and that gain is counted. One that runs out of steps may have up to 50 meV left. The size correction (after Kumagai and Oba) uses a static permittivity of 16.1 to 18.8 by axis.", "The remaining notes are on the crystal's structure and ground state.", "The gap in r²SCAN is typically 20 to 30% too narrow, by our tests."], "caution": "Some of these results are doubtful; see the notes after them.", "values": {"host_band_gap_eV": 5.8, "stable_charges": [1, 0, -1], "transition_levels": [{"charges": "+1/0", "above_valence_band_eV": 0.05, "below_conduction_band_eV": 5.75}, {"charges": "0/-1", "above_valence_band_eV": 0.97, "below_conduction_band_eV": 4.83}], "formation_energy_with_fermi_level_at_valence_band_top_eV": {"+1": 1.46, "0": 1.5, "-1": 2.48}, "formation_energy_with_fermi_level_in_mid_gap_eV": -0.42, "growth_for_these_energies": {"favours_the_defect": "most", "chemical_potentials_from_elements_at_0_K_eV": {"Mg": -4.85, "Al": -7.23}, "in_equilibrium_with": ["the phases into which the crystal would decompose, in its place", "O₂ gas at 1000 K and 1 bar", "solid La₂O₃ from the Materials Project", "solid LaAlO₃ from the Materials Project", "solid MgO from the Materials Project"]}, "unpaired_electrons": {"+1": 0, "0": 1, "-1": 0}, "capture_of_a_carrier": {"charge_before": 0, "captures": "electron", "zero_phonon_line_eV": 4.83, "relaxation_energy_eV": 1.41, "mean_phonon_energy_meV": 49, "huang_rhys_factor": 28.5, "classical_barrier_to_nonradiative_capture_eV": 2.08, "emission_peak_if_radiative_eV": 3.42, "emission_width_at_300_K_eV": 0.72}}, "structure": {"cell": {"a": 9.367, "b": 11.782, "c": 5.637}, "sites": [["La", "4a", 0, 0.1062, 0], ["La", "8b", 0.1929, 0.3924, 0.0357], ["Al", "4a", 0, 0.307, 0.5763], ["O", "4a", 0, 0.2875, 0.2642], ["O", "4a", 0, 0.4487, 0.6876], ["O", "8b", 0.147, 0.2418, 0.726], ["O", "8b", 0.159, 0.0107, 0.2715]], "relaxed_in": "r²SCAN", "starting_structure": "a calculated one from the Materials Project"}, "ground_state": {"method": "r²SCAN", "program": "our DFT code", "energy_above_hull_meV_per_atom": 23, "magnetic_order": "none"}, "notes_on_the_results": {"notes": ["Aligned by the mean electrostatic potential, HSE06's valence-band top lies 0.68 eV below r²SCAN's, and its conduction-band bottom 0.38 eV above r²SCAN's, whose gap is 4.73 eV with the supercell's settings. Unless it is said below, a deep level stays put while those edges move, so its depth changes by that edge's shift.", "At a charge of −1, it has 4 O at 1.97 Å, where Al had 4 O at 1.78 Å. At a charge of 0, with one unpaired electron and 88% of the atoms' spin on two O, it has 4 O at 1.93 to 2.10 Å, where Al had 4 O at 1.78 Å. At a charge of +1, it has 4 O at 1.87 to 1.98 Å, where Al had 4 O at 1.78 Å, and lies 0.3 Å off the site, and one O atom has moved 2.2 Å off its site, and two O have formed a bond of 1.50 Å.", "These energies put the crystal 23 meV per atom above its competing phases of other formulas, which is within the functional's error, so it is taken as level with them, which narrows the chemical potentials' range or fixes them.", "At a charge of 0 the defect can capture an electron from the conduction-band bottom, which frees 4.83 eV. The atoms then move, by 3.6 amu^½ Å in mass-weighted distance, and give 1.41 eV to phonons, so the emission peaks at 3.42 eV. Of that relaxation, 0.33 eV is the correction for the cell's size, mostly for the ions' polarisation beyond it. The motion and its forces are only those within the cell. By the forces that set off that motion, the phonons' mean energy is 49 meV, and so the Huang–Rhys factor is 28. That makes the band 0.62 eV wide at half its height in the cold, and 0.72 eV at 300 K. The two states' parabolas cross 2.1 eV up, which is the classical barrier to capture without light. Any error in HSE06's gap passes into these energies. Stiff modes rule the phonons' mean energy, so the Huang–Rhys factor is a lower bound. In our tests in GaN, this method's emission peaks were 0.15 to 0.9 eV too low.", "Much of the conduction-band bottom lies on La, whose 4f levels r²SCAN misplaces, so the defect's levels are less sure than usual.", "O₂ is taken as no richer than at 1000 K and 1 bar, and all else is at 0 K. With the Fermi level less than 3.32 eV below the conduction-band bottom its energy is below zero, so it would form until it had pushed the Fermi level back.", "The level (+1/0) lies inside r²SCAN's own valence band, and would leave the gap if it moved with that edge to HSE06's. The level (+1/0) lies so near the valence-band top that the charge +1 may not be stable. By this method, the last hole at a charge of +1 is bound hardly more deeply, if at all, than one that traps itself in the perfect crystal, which gains at least 0.56 eV with its self-interaction avoided. So it may belong or pass to the host, and that charge may not be stable. This Mg has no valence electron left to give once the defect's charge is −1, so at +1 the further holes are on the host's atoms. Only the nearest neighbours are listed, so longer bonds may be left out. HSE06 often makes so wide a gap too narrow, by a few tenths of an eV or, in the widest, by over 2 eV, so levels may lie further from one edge or both than is given, and one just inside the true gap may be missed. The edges' error also passes into the formation energies of charged states, and of those with a shallow or localised carrier."]}, "run_times": {"this_property": ["Our DFT code, r²SCAN single point (20 atoms, 32 k-points): 15 s on 4 vCPUs (AMD EPYC).", "Our DFT code, HSE06 single point (20 atoms, 16 k-points): 80 s on 16 vCPUs (AMD EPYC).", "Our DFT code, r²SCAN single point with band energies (20 atoms, 54 k-points, bands at 4 k-points): 22 s on 4 vCPUs (AMD EPYC).", "Our DFT code, r²SCAN DFPT Γ-point phonons, permittivity and Born charges with their ground state (20 atoms, 32 k-points, further k-points of its own for the field's response): 48 s on 16 vCPUs (AMD EPYC).", "pydefect, finite-size charge corrections, 11 runs: 2 to 3 s each on 4 vCPUs (AMD EPYC), summing to 27 s.", "Its runs, timed or not, include those on the perfect crystal, and any on an element, but not those behind its hull of competing phases."]}}